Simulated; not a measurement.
{"formula": "Na4Tl3AgO8", "space_group": "C2/m", "property": "relaxed structure and formation energy", "method": {"name": "r²SCAN", "program": "our DFT code", "known_error": "On oxides and halides in our tests, it missed measured formation enthalpies by 0.07 eV per atom and volumes by 1% on average. Its competing phases and elements may have used any of our builds. Put on one zero, their energies agreed within 0.13 meV per atom in nine of ten, but about one magnetic run in fifty ended in another state."}, "notes": ["A learned potential took the relaxation's first steps, and DFT finished it. No distortion of lower symmetry was looked for, except any that an order of spins or orbitals brings, so the crystal may be unstable against one.", "The values with spin–orbit coupling rest on a further run, with no atom moved. All the others leave it out. In our tests on six compounds, our DFT code and VASP differed by 0.01 eV per atom on average in the coupling's effect on the formation energy.", "The hull is built from a list of measured and predicted phases of these elements, in the same method. Most of those were relaxed by a learned potential and then loosely by DFT, which in a few left the potential's cell as it was.", "In our tests the cohesive energies of 22 transition metals missed by 0.4 eV per atom on average, and a compound carries its elements' errors in proportion.", "Without spin–orbit coupling, which lowers free atoms of Tl, Pb, Bi and Po, the cohesive energy is too high.", "A label such as Na1 counts that element's sites, in the structure's order.", "The formation energy is relative to bcc Na, hcp Tl, fcc Ag and O₂ molecules.", "Our list of phases has no other structure of this formula, so none was compared.", "In our tests on oxides and fluorides of Cu or Ag that is beyond divalent, the gap in r²SCAN was typically 45 to 65% narrower than HSE06's, which may itself be too wide."], "caution": "Some of these results are doubtful; see the notes after them.", "structure": {"cell": {"a": 11.907, "b": 6.516, "c": 6.558, "beta": 122.93}, "sites": [["Na", "2a", 0, 0, 0], ["Na", "2b", 0, 0.5, 0], ["Na", "4f", 0.25, 0.25, 0.5], ["Tl", "2c", 0, 0, 0.5], ["Tl", "4e", 0.25, 0.25, 0], ["Ag", "2d", 0, 0.5, 0.5], ["O", "4i", 0.2248, 0, 0.1976], ["O", "4i", 0.2339, 0, 0.7409], ["O", "8j", 0.0067, 0.2755, 0.7237]], "relaxed_in": "r²SCAN", "before_relaxation": {"source": "a calculated one from the Alexandria database", "space_group": "C2/m", "cell": {"a": 12.135, "b": 6.607, "c": 6.676, "beta": 123.02}, "sites": [["Na", "2a", 0, 0, 0], ["Na", "2b", 0, 0.5, 0], ["Na", "4f", 0.25, 0.25, 0.5], ["Tl", "2c", 0, 0, 0.5], ["Tl", "4e", 0.25, 0.25, 0], ["Ag", "2d", 0, 0.5, 0.5], ["O", "4i", 0.2239, 0, 0.196], ["O", "4i", 0.2342, 0, 0.7421], ["O", "8j", 0.0074, 0.2745, 0.7244]]}}, "values": {"formation_energy_eV_per_atom": -1.085, "energy_above_hull_meV_per_atom": 28, "cohesive_energy_eV_per_atom": 3.34, "band_gap_eV": 1.15, "density_g_per_cm3": 7.32, "volume_Å3_per_atom": 13.35, "magnetic_order": "none", "formation_energy_with_spin_orbit_eV_per_atom": -1.069, "band_gap_with_spin_orbit_eV": 1.14, "dimensions_of_bonding": 3, "is_polar": false, "nearest_neighbours_Å": {"Ag–O": 2.04, "Tl–O": 2.2, "Na–O": 2.25}, "neighbours": {"Na1": "6 O (2 at 2.25 and 4 at 2.58 Å, the nearest two 180° apart) [NaO₆ octahedron, uneven bonds, angles 86 to 94°]", "Na2": "6 O (4 at 2.36 and 2 at 2.66 Å) [NaO₆ octahedron, uneven bonds, angles 76 to 104°]", "Na3": "6 O (2 at 2.35, 2 at 2.46 and 2 at 2.58 Å) [NaO₆ octahedron, angles 86 to 94°]", "Tl1 and Tl2": "6 O at 2.20 to 2.45 Å [TlO₆ octahedron, uneven bonds, angles 77 to 103°]", "Ag": "6 O (4 at 2.04 and 2 at 2.76 Å) [AgO₄ square]", "O1": "2 Tl at 2.20 Å, 3 Na (1 at 2.25 and 2 at 2.46 Å) and 1 Ag at 2.76 Å", "O2": "3 Tl (2 at 2.29 and 1 at 2.34 Å) and 3 Na (2 at 2.35 and 1 at 2.66 Å)", "O3": "1 Ag at 2.04 Å, 2 Tl at 2.29 and 2.45 Å and 3 Na (1 at 2.36 and 2 at 2.58 Å)"}, "shortest_distances_of_other_pairs_Å": {"Na–Na": 3.26, "Tl–Tl": 3.26, "Tl–Ag": 3.26, "Na–Tl": 3.28, "Na–Ag": 3.28}, "lowest_mixture_of_other_formulas": [{"formula": "NaTlO2", "space_group": "R-3m", "share_of_atoms": 0.75, "formation_energy_eV_per_atom": -1.212, "structure_is_from": "the Materials Project"}, {"formula": "NaAgO2", "space_group": "P2_1/c", "share_of_atoms": 0.25, "formation_energy_eV_per_atom": -0.814, "structure_is_by_analogy": true}], "energy_above_that_mixture_meV_per_atom": 28}, "notes_on_the_results": {"notes": ["Through its 6 O, Na1 shares edges with 6 Na and 6 Tl, and corners with 6 Ag. Through their 6 O, Na2 and Na3 each share edges with 6 Na, 4 Tl and 2 Ag, and corners with 6 Tl. Through its 6 O, each Tl shares edges with 6 Na, 4 Tl and 2 Ag, and corners with 6 Na. Through its 6 O, Ag shares edges with 6 Na and 6 Tl, and corners with 6 Na.", "No moments survive from a start with parallel spins.", "Whether the band gap is direct is left open, since the calculated cell is nearly 4 copies of a smaller one, whose bands it folds together."]}, "run_times": {"relaxation_and_ground_state": ["The learned potential PET-MAD, first guess at the structure, which DFT may not use (16 atoms): 12 s on 4 vCPUs (AMD EPYC).", "Our DFT code, r²SCAN single point, 2 runs (16 atoms): 8 s (3×3×3 k-mesh) and 26 s (48 k-points, spin-polarised) on 4 vCPUs (Intel Xeon).", "Our DFT code, r²SCAN single point (16 atoms, 200 k-points): 12 s on 16 vCPUs (Intel Xeon).", "Our DFT code, r²SCAN relaxation (16 atoms, 48 k-points, 6 steps): 10 s on 16 vCPUs (Intel Xeon).", "Our DFT code, r²SCAN single point with band energies, 2 runs (16 atoms, 48 k-points): 9 s (bands at 108 k-points) and 14 s (bands at 71 k-points) on 16 vCPUs (Intel Xeon).", "Our DFT code, r²SCAN single point with band energies (16 atoms, 48 k-points, bands at 30 k-points): 16 s on 4 vCPUs (Intel Xeon).", "Our DFT code, r²SCAN+SOC single point with band energies (16 atoms, 3×3×3 k-mesh, bands at 11 k-points): 17 s on 16 vCPUs (Intel Xeon).", "Together these used 21 vCPU-minutes."]}}